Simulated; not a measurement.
{"material": "amorphous Ge₄₁Se₅₉", "nominal_atomic_percent": {"Ge": 41.0, "Se": 59.0}, "how_its_cells_were_made": "A learned potential (a NEP) cooled 6 melts of about 100 atoms (starting temperature 1200 K) at 0.7 K/ps, under 0.3 GPa, and another, PET-MAD, annealed them. VASP, in r²SCAN+rVV10 without spin, then relaxed each glass's atoms and volume at 0 K. The melts were cooled under a load, which was chosen to bring six trial glasses near their measured densities. So fast a quench leaves more disorder than a real glass has, and the composition may really crystallise or unmix.", "cells": 6, "density": {"method": "The volume that VASP's r²SCAN+rVV10 gave after the learned potential's quench.", "known_error": "It was about 4% under the measured density in 32 chalcogenide glasses and films.", "g_per_cm3": 4.48}, "thermal_conductivity": {"method": "Calculated by the harmonic theory of Allen and Feldman, in r²SCAN+rVV10 without spin, by our plane-wave PAW DFT code. That relaxed each cell's atoms again at its volume, to 0.003 eV/Å, and found its force constants by perturbation theory, at 300 eV and Γ. They were interpolated to 4×4×4 wavevectors, with the long-ranged forces of the Born charges. A mode's diffusivity sums its couplings to the others by the heat flux, and we gave that sum's delta function a Gaussian's standard deviation of 0.41 to 0.42 meV, which is four spacings of the lower half of the modes. The modes have Bose–Einstein statistics, and the structure is frozen at every temperature. Anharmonicity, the long free paths of sound waves, any electrons' heat and a film's interfaces are left out.", "known_error": "It usually reads low, and it failed its check on changes. For about 35 chalcogenide glasses and films at room temperature, it gave a median of about 0.75 of the measured value, and 0.6 to 1.15 for eight in ten. Most bulk selenides read about 0.7, as did Ge₂Sb₂Te₅, the best-measured film, while one laboratory's films and two Te-rich glasses mostly read high. It followed the changes among bulk Ge–Ga–Se glasses, but among like tellurides it did worse than assuming none. Other temperatures are unchecked, and many such glasses soften or crystallise below 600 K.", "numerical_tests": "In tests on about ten chalcogenide cells, another k-point moved the value at 300 K by up to 4%, and the recommended 500 eV by about 1% at most. Leaving out the Born charges' forces lowered it by 2 to 6%. VASP's force constants, with our own sum, gave 7% more in one cell. Twice the atoms moved GeSe₂'s by −1 ± 3%.", "at_300_k_w_per_m_k": 0.174, "its_standard_error_over_the_cells": 0.005, "by_cell_at_300_k_w_per_m_k": {"1": 0.183, "2": 0.189, "3": 0.166, "4": 0.179, "5": 0.163, "6": 0.162}, "thermal_diffusivity_at_300_k_mm2_per_s": 0.125, "by_temperature_w_per_m_k": {"100 K": 0.153, "150 K": 0.165, "200 K": 0.17, "250 K": 0.172, "300 K": 0.174, "400 K": 0.175, "500 K": 0.176, "600 K": 0.177}}, "minimum_thermal_conductivity": {"method": "Cahill and Pohl's formula, for comparison, with the speeds of sound from Voigt's averages of VASP's r²SCAN+rVV10 elastic constants. For those a learned potential proposed how the ions follow a strain.", "known_error": "It reads high. For about 35 chalcogenides, the value at 300 K was a median 1.3 times the measured one, and 1.1 to 2.1 for eight in ten. Such cells' Young's moduli average about 14% under the measured ones, so the speeds are probably a little low.", "longitudinal_and_transverse_speeds_km_per_s": [2.47, 1.36], "at_300_k_w_per_m_k": 0.31, "at_high_temperature_w_per_m_k": 0.31}, "thermodynamics": {"method": "Our harmonic sums over the same r²SCAN+rVV10 modes of our DFT code, at constant volume.", "known_error": "They weren't checked against measurements. They leave out anharmonicity, expansion, the glass transition and the configurational entropy.", "heat_capacity_j_per_g_k": {"100 K": 0.225, "150 K": 0.27, "200 K": 0.291, "250 K": 0.303, "300 K": 0.31, "400 K": 0.317, "500 K": 0.32, "600 K": 0.322}, "vibrational_entropy_at_300_k_j_per_k_and_mole_of_atoms": 40.2, "zero_point_energy_mev_per_atom": 27.1}, "vibrations": {"method": "Our sums over the same harmonic r²SCAN+rVV10 modes and Allen–Feldman diffusivities of our DFT code, with the cells pooled. A participation ratio is 1 where all atoms share a mode's energy equally.", "known_error": "They weren't checked against measurements. In four cells of various glasses, VASP's wavenumbers agreed within about 5 cm⁻¹ (root mean square). So small a cell describes the lowest band poorly, and overstates a localised mode's participation ratio.", "columns": ["per cent of the modes", "their mean diffusivity in mm²/s", "per cent of the conductivity at 300 K", "their mean participation ratio at Γ", "per cent of the infrared intensity at Γ, by the Born charges of every cell"], "by_wavenumber_per_cm": {"0 to 20": [1.9, 0.544, 8.6, 0.36, 0.2], "20 to 40": [7.1, 0.319, 19.1, 0.47, 0.8], "40 to 60": [9.7, 0.235, 19.1, 0.49, 2.0], "60 to 80": [10.9, 0.184, 16.8, 0.48, 2.8], "80 to 100": [11.0, 0.143, 13.0, 0.48, 4.1], "100 to 120": [7.8, 0.108, 7.0, 0.43, 3.6], "120 to 140": [5.7, 0.075, 3.5, 0.31, 4.3], "140 to 160": [4.3, 0.044, 1.5, 0.19, 6.9], "160 to 180": [4.3, 0.042, 1.5, 0.16, 9.4], "180 to 200": [6.9, 0.044, 2.4, 0.21, 10.4], "200 to 220": [6.8, 0.034, 1.8, 0.19, 9.1], "220 to 240": [4.2, 0.029, 0.9, 0.13, 10.2], "240 to 260": [4.7, 0.041, 1.4, 0.14, 12.6], "260 to 280": [5.1, 0.041, 1.5, 0.15, 10.0], "280 to 300": [5.7, 0.036, 1.5, 0.15, 8.3], "300 to 320": [3.7, 0.021, 0.5, 0.09, 4.7], "320 to 340": [0.3, 0.005, 0.0, 0.04, 0.6]}}, "dielectric_response": {"method": "Perturbation theory in r²SCAN+rVV10 by our DFT code, on one shifted k-point, with the ions' part from the harmonic modes at Γ. One soft mode can dominate that part in a cell, so these are medians over every cell.", "known_error": "These weren't checked against measurements, and defect levels in a quenched cell's gap can inflate them. In 99 chalcogenide cells the electronic constant was a median 6% above that of a method in VASP, and the static one 9%. In cells 1, 2 and 4, the program warned that the k-points may be too few for this response.", "electronic_dielectric_constant": 8.19, "static_dielectric_constant": 14.5, "mean_born_charges_e": {"Ge": 2.3, "Se": -1.6}}, "run_times": ["r²SCAN+rVV10 relaxation, perturbation theory with a field and Allen–Feldman sums in our DFT code, 6 runs (100 atoms): 898 to 1,239 s each on 16 vCPUs (AMD EPYC)."]}